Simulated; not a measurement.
{"material": "amorphous In₇₁Sn₁₈Mg₆Ga₅ oxide", "family": "amorphous oxide semiconductors", "design": {"base": "In", "second": "Mg", "second_percent": 6, "third": "Sn", "third_percent": 18, "fourth": "Ga", "fourth_percent": 5}, "nominal_atomic_percent": {"Ga": 1.95, "In": 27.73, "Mg": 2.34, "O": 60.94, "Sn": 7.03}, "method": "One cell of this glass, which learned potentials quenched from the melt and DFT then relaxed. One cell's values scatter about the glass's. Springs kept the hot anions from pairing. So fast a quench leaves more disorder than a real glass has, and the composition may really crystallise or unmix. VASP then calculated the cells in r²SCAN+rVV10 at one k-point, without spin. A cell counts as relaxed if no force is over 0.15 eV/Å. A learned potential proposes how the ions follow a strain or a field, and directions in which it slides are pinned. That can leave one cell's modulus a fifth too high. The moduli are Voigt's averages, an upper bound. Neighbours are counted within 1.32 times the cation's usual distance to its three nearest anions, and their means are over the cations. The mean bond length averages each kind of bond's median. The formation energy is from the elements' crystals and molecules, whose runs had their own cutoff and k-meshes, with no correction. The electrons' responses are plain r²SCAN's. ε∞ is from our DFT code, by perturbation theory on a 3×3×3 mesh, with the cells as VASP had relaxed them. The ions' part of κ is VASP's, with Born charges from a finite field at one k-point. The spectrum is VASP's, of independent electrons on a 3×3×3 mesh, with the empty bands raised by HSE06's shift. Tauc's line is fitted where α is 30,000 to 200,000 per cm, and no gap is given where it ends well below the cells' lowest transitions. The index is at 633 nm, from our DFT code's ε∞, with that spectrum's dispersion.", "check_against_measurements": {"summary": "Against measurements on dense films and bulk glasses of oxides and oxynitrides, this method's mean error, and its root-mean-square error in a change, were: density 1% low and 5% (45 cases); Young's modulus 18% low and 21% (29 cases); index 1% high and 3% (34 cases); dielectric constant κ 3% low and 37% (76 cases); Tauc gap 13% low and 23% (31 cases, and 1 with no value). Over amorphous materials of all sorts, they were 1% high and 2% for 50 bond lengths, and 1% high and 13% for 53 coordination numbers. No formation energy or thermal conductivity was compared. Those cases had ε∞ from VASP's finite field at one k-point, so the index and κ with our DFT code's ε∞ haven't been compared with measurements.", "properties": {"density": {"bar": "met", "least_change_taken_as_resolved": "12%"}, "Young's modulus": {"bar": "missed, with an error in a change of 21% (23% among films), against a bar of 11% and 64% for predicting no change", "least_change_taken_as_resolved": "26%"}, "refractive index": {"bar": "missed, with an error in a change of 4.1% among films, against a bar of 3.5% and 19% for predicting no change", "least_change_taken_as_resolved": "7%"}, "dielectric constant κ": {"bar": "missed, with an error in a change of 37% (45% among films), against a bar of 15% and 90% for predicting no change", "least_change_taken_as_resolved": "57%"}, "mean bond length": {"bar": "missed, with an error in a change of 2.7% among films, against a bar of 2% and 22% for predicting no change", "least_change_taken_as_resolved": "4%"}, "mean coordination number": {"bar": "missed, with an error in a change of 13% (15% among films), against a bar of 10% and 69% for predicting no change", "least_change_taken_as_resolved": "17%"}}}, "atoms_in_the_cell": {"Ga": 2, "In": 28, "Mg": 2, "O": 61, "Sn": 7}, "density_g_per_cm3": 6.667, "youngs_modulus_gpa": 108.887, "mean_coordination": 5.667, "mean_bond_length_angstrom": 2.128, "formation_energy_ev_per_atom": -1.851, "static_dielectric_constant": 19.462, "refractive_index": 2.157, "bulk_modulus_gpa": 120.567, "shear_modulus_gpa": 40.344, "electronic_dielectric_constant": 4.382, "hse06_gap_between_levels_at_gamma_ev": 2.284, "failures": [], "structure_from_the_learned_potential": {"cubic_cell_side_angstrom": 10.938, "positions_angstrom": {"Ga": [[7.597, 10.899, 9.987], [7.125, 7.997, 7.882]], "In": [[10.909, 7.675, 2.431], [3.179, 3.099, 1.311], [4.889, 0.15, 2.432], [8.457, 10.291, 2.164], [4.411, 2.227, 9.082], [5.91, 3.414, 3.722], [6.533, 10.163, 5.255], [2.85, 8.842, 0.481], [3.812, 3.878, 5.93], [9.019, 1.833, 4.264], [1.109, 0.324, 2.801], [9.844, 3.939, 9.097], [8.485, 4.704, 6.041], [0.834, 6.468, 5.391], [6.185, 4.976, 8.293], [1.072, 5.542, 0.101], [7.998, 7.377, 10.824], [7.143, 1.9, 7.512], [5.77, 7.915, 2.672], [1.971, 9.71, 8.298], [1.127, 1.685, 9.533], [8.538, 5.252, 2.32], [6.674, 2.677, 0.416], [9.735, 10.279, 7.302], [2.906, 9.255, 4.579], [10.745, 9.674, 10.768], [3.236, 6.699, 8.419], [3.41, 5.911, 3.238]], "Mg": [[3.75, 0.85, 5.672], [5.417, 6.785, 5.681]], "O": [[1.909, 4.948, 1.945], [8.535, 0.574, 8.465], [0.28, 3.462, 10.794], [3.686, 0.324, 8.817], [8.159, 5.852, 4.311], [6.641, 8.15, 4.562], [4.411, 2.351, 4.53], [10.803, 8.972, 8.682], [8.601, 7.351, 8.803], [7.964, 0.945, 0.701], [3.566, 8.56, 9.278], [7.146, 6.291, 6.776], [1.106, 7.639, 0.563], [1.78, 0.316, 4.785], [9.947, 1.047, 2.564], [4.532, 4.64, 1.882], [9.044, 8.481, 3.221], [10.755, 5.85, 3.622], [5.352, 3.16, 7.464], [8.55, 3.524, 10.762], [3.262, 9.815, 6.63], [8.025, 9.16, 6.531], [5.054, 5.096, 4.596], [8.64, 9.405, 0.084], [6.754, 6.469, 1.42], [6.586, 9.487, 9.174], [4.208, 7.582, 4.157], [9.94, 0.715, 5.785], [2.971, 10.164, 2.183], [7.533, 0.351, 3.836], [10.837, 5.762, 9.38], [5.763, 0.382, 6.806], [4.947, 1.927, 1.494], [4.357, 5.613, 7.151], [1.666, 2.342, 2.511], [0.751, 0.327, 7.77], [3.118, 5.703, 10.228], [7.583, 2.924, 5.351], [1.526, 7.861, 3.945], [8.04, 3.842, 7.968], [4.149, 7.375, 1.342], [2.82, 2.605, 10.283], [10.825, 3.016, 4.917], [2.178, 4.864, 4.723], [5.452, 8.258, 7.1], [2.665, 2.269, 6.678], [10.528, 0.872, 10.657], [9.933, 3.653, 2.398], [4.647, 10.473, 4.378], [1.743, 10.288, 10.35], [0.008, 9.731, 1.912], [9.571, 6.511, 1.037], [6.14, 6.622, 9.687], [6.32, 1.438, 9.585], [6.302, 9.695, 1.808], [10.253, 8.01, 6.048], [7.316, 3.512, 2.306], [10.284, 5.472, 6.713], [5.489, 4.053, 10.201], [0.199, 2.804, 7.968], [1.542, 7.198, 7.325]], "Sn": [[0.755, 1.72, 6.263], [0.731, 4.007, 3.369], [4.89, 9.892, 8.1], [10.458, 7.089, 7.971], [4.979, 5.805, 0.258], [8.553, 7.734, 4.983], [9.769, 2.294, 0.89]]}}, "structure_relaxed_by_dft": {"cubic_cell_side_angstrom": 10.907, "positions_angstrom": {"Ga": [[7.582, 10.881, 9.952], [7.092, 7.979, 7.868]], "In": [[10.881, 7.659, 2.427], [3.152, 3.105, 1.307], [4.885, 0.186, 2.445], [8.412, 10.264, 2.16], [4.403, 2.238, 9.04], [5.876, 3.405, 3.69], [6.504, 10.118, 5.258], [2.843, 8.85, 0.478], [3.806, 3.872, 5.92], [8.978, 1.83, 4.242], [1.1, 0.33, 2.806], [9.849, 3.897, 9.078], [8.501, 4.666, 6.008], [0.848, 6.473, 5.391], [6.195, 4.971, 8.256], [1.047, 5.53, 0.124], [7.973, 7.358, 10.792], [7.135, 1.898, 7.462], [5.747, 7.908, 2.652], [1.919, 9.571, 8.23], [1.178, 1.579, 9.499], [8.513, 5.231, 2.295], [6.663, 2.676, 0.409], [9.705, 10.238, 7.252], [2.9, 9.234, 4.571], [10.703, 9.642, 10.741], [3.236, 6.658, 8.424], [3.393, 5.908, 3.234]], "Mg": [[3.757, 0.851, 5.679], [5.402, 6.771, 5.655]], "O": [[1.892, 4.953, 1.967], [8.509, 0.566, 8.41], [0.308, 3.444, 10.792], [3.66, 0.342, 8.812], [8.126, 5.807, 4.285], [6.621, 8.119, 4.53], [4.383, 2.339, 4.506], [10.714, 8.931, 8.68], [8.561, 7.275, 8.783], [7.943, 0.951, 0.702], [3.565, 8.529, 9.268], [7.147, 6.283, 6.728], [1.109, 7.633, 0.545], [1.774, 0.33, 4.786], [9.916, 1.037, 2.559], [4.52, 4.639, 1.883], [9.027, 8.472, 3.23], [10.711, 5.85, 3.634], [5.353, 3.165, 7.422], [8.537, 3.539, 10.743], [3.249, 9.791, 6.612], [8.002, 9.126, 6.516], [5.037, 5.085, 4.583], [8.602, 9.375, 0.087], [6.734, 6.449, 1.405], [6.562, 9.46, 9.15], [4.194, 7.569, 4.155], [9.912, 0.698, 5.734], [2.965, 10.172, 2.164], [7.476, 0.356, 3.823], [10.845, 5.721, 9.333], [5.727, 0.391, 6.792], [4.943, 1.963, 1.512], [4.351, 5.612, 7.127], [1.659, 2.346, 2.533], [0.751, 0.266, 7.707], [3.099, 5.66, 10.222], [7.551, 2.9, 5.348], [1.53, 7.843, 3.925], [8.045, 3.834, 7.944], [4.129, 7.368, 1.332], [2.819, 2.586, 10.26], [10.774, 3.027, 4.936], [2.169, 4.862, 4.739], [5.432, 8.261, 7.053], [2.672, 2.265, 6.683], [10.482, 0.864, 10.607], [9.907, 3.64, 2.411], [4.632, 10.442, 4.37], [1.722, 10.262, 10.27], [0.024, 9.704, 1.908], [9.562, 6.494, 1.023], [6.1, 6.628, 9.637], [6.311, 1.446, 9.547], [6.269, 9.683, 1.774], [10.224, 7.987, 6.038], [7.309, 3.487, 2.303], [10.289, 5.45, 6.691], [5.483, 4.056, 10.164], [0.224, 2.745, 7.964], [1.551, 7.255, 7.341]], "Sn": [[0.764, 1.701, 6.243], [0.721, 4.009, 3.39], [4.853, 9.872, 8.089], [10.413, 7.057, 7.961], [4.961, 5.798, 0.254], [8.52, 7.681, 4.974], [9.76, 2.29, 0.889]]}}, "run_times": ["r²SCAN response to a field in our DFT code, 4 runs (100 to 102 atoms): 28 to 35 s each on one H100."]}